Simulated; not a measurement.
{"formula": "TiTaWRu", "space_group": "P4mm", "property": "plasma frequency and Fermi velocity", "method": {"name": "r²SCAN", "program": "The DFT code and BoltzTraP2 26.3.1", "known_error": "In our tests on 28 metals, its plasma frequencies missed the measured ones by 13% in the median and were mostly too high, most of all in the magnets Fe and FeSn, at 1.7 and 2.6 times the measured."}, "notes": ["BoltzTraP2 interpolated the bands from 726 irreducible k-points. The sums over the Fermi surface are at 300 K, without spin–orbit coupling. The plasma frequency is Drude's, unscreened. All electrons are taken to have one mean free path λ, which isn't calculated. Correlations that make electrons heavier are left out."], "values": {"plasma_frequency_eV": 5.31, "rms_fermi_velocity_1e5_m_per_s": 5.66, "resistivity_times_mean_free_path_1e-16_ohm_m2": 10.9, "lowest_plasma_frequency_eV": 4.79, "highest_plasma_frequency_eV": 5.56, "resistivity_times_mean_free_path_along_best_axis_1e-16_ohm_m2": 10.0, "resistivity_times_mean_free_path_along_worst_axis_1e-16_ohm_m2": 13.2}, "structure": {"cell": {"a": 3.149, "c": 6.347}, "sites": [["Ti", "1a", 0, 0, 0], ["Ta", "1a", 0, 0, 0.4942], ["W", "1b", 0.5, 0.5, 0.7519], ["Ru", "1b", 0.5, 0.5, 0.2462]], "relaxed_in": "r²SCAN", "starting_structure": "a calculated one from the Alexandria database"}, "ground_state": {"method": "r²SCAN", "program": "dft", "energy_above_hull_meV_per_atom": 99, "magnetic_order": "none"}, "notes_on_the_results": {"notes": ["The plasma frequency is 5.56 eV in the ab plane and 4.79 along c, with a root mean square of 5.31. On their own k-mesh, these sums have 0.53 states per eV and atom at the Fermi level.", "The resistivity times λ is 10.0 × 10⁻¹⁶ Ω m² in the ab plane and 13.2 along c, with a harmonic mean of 10.9."]}, "run_times": {"this_property": ["r²SCAN single point with band energies, 5 runs (4 atoms, 648 k-points): from 20 s (bands at 288 k-points) to 48 s (bands at 726 k-points) on 4 vCPUs (Intel Xeon), summing to 2.4 min.", "BoltzTraP2, band interpolation and Boltzmann transport, 3 runs (4 atoms): from 8 s (5 bands, 126 irreducible k-points) to 12 s (4 bands, 726 irreducible k-points) on 4 vCPUs (AMD EPYC), summing to 28 s.", "Together these used 12 vCPU-minutes."]}}